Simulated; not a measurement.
{"formula": "TlScMo2O8", "space_group": "P-3m1", "property": "effective masses", "method": {"name": "r²SCAN without spin–orbit coupling or phonons, as the bare bands' conductivity masses, averaged over each edge's carriers at 300 K", "program": "The DFT code and BoltzTraP2 26.3.1", "known_error": "In our tests against HSE06 with spin–orbit coupling, r²SCAN's mean masses were 8% off for the electrons of 12 semiconductors and 13% off for the holes of nine, which were mostly too light."}, "notes": ["A carrier's mass is the harmonic mean over directions.", "The distance to the next band is the least at one k-point, among the states within 0.1 eV of the edge.", "The remaining notes are on the crystal's structure and ground state.", "A real form can lie above another if it is made at high pressure or temperature. DFT can also misrank two forms, as r²SCAN puts rutile above anatase, and hcp Co above bcc.", "In a wide-gap oxide of Ti, V, Nb, Ta, Mo or W, the gap in r²SCAN is typically 0 to 15% below the measured edge of absorption, by our tests."], "caution": "The crystal's structure or ground state is in some doubt; see the notes after the results.", "values": {"electron_mass_mₑ": 1.5, "electron_masses_by_direction_mₑ": {"in the ab plane": 1.0, "along c": 14}, "electron_density_of_states_mass_mₑ": 3.5, "effective_density_of_conduction_states_at_300_K_per_cm3": 1.6e+20, "conduction_bottom_at": "Γ", "distance_to_the_next_conduction_band_eV": 0.0, "hole_mass_mₑ": 1.9, "hole_masses_by_direction_mₑ": {"in the ab plane": 5.7, "along c": 0.8}, "hole_density_of_states_mass_mₑ": 2.6, "effective_density_of_valence_states_at_300_K_per_cm3": 1.1e+20, "valence_top_at": "A", "distance_to_the_next_valence_band_eV": 0.11}, "structure": {"cell": {"a": 5.815, "c": 7.42}, "sites": [["Tl", "1a", 0, 0, 0], ["Sc", "1b", 0, 0, 0.5], ["Mo", "2d", "1/3", "2/3", 0.2545], ["O", "2d", "1/3", "2/3", 0.0225], ["O", "6i", 0.1658, 0.8342, 0.3311]], "relaxed_in": "r²SCAN", "starting_structure": "a calculated one from the Materials Project"}, "ground_state": {"method": "r²SCAN", "program": "dft", "energy_above_hull_meV_per_atom": 7, "magnetic_order": "none"}, "notes_on_the_results": {"notes": ["Two bands meet at the conduction bottom.", "The remaining notes are on the crystal's structure and ground state.", "The crystal lies 7 meV per atom above another structure of this formula, one from the Materials Project in space group Pnma."]}, "run_times": {"this_property": ["r²SCAN single point with band energies, 2 runs (12 atoms, 48 k-points): 6 s (bands at 1 k-point) and 8 s (bands at 38 k-points) on 4 vCPUs (AMD EPYC).", "r²SCAN single point with band energies, 4 runs (12 atoms, 48 k-points): from 8 s (bands at 225 k-points) to 16 s (bands at 320 k-points) on 16 vCPUs (AMD EPYC), summing to 46 s.", "BoltzTraP2, band interpolation and Boltzmann transport (12 atoms, 8 bands, 486 irreducible k-points): 6 s on 4 vCPUs (Intel Xeon).", "Together these used 14 vCPU-minutes."]}}